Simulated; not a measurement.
{"formula": "ZrCu5", "space_group": "F-43m", "property": "surface energy and work function", "of": {"face": "(1 1 1)", "terminations": ["Cu, with Cu at 0.48 Å and Zr at 0.98 Å beneath it as cut", "3 Cu, with Zr at 1.48 Å beneath it as cut"]}, "method": {"name": "r²SCAN on a slab", "program": "dft", "known_error": "In our r²SCAN tests, work functions were 0.2 eV too low on average and up to 0.7 (37 faces of 16 crystals), and five elements' mean surface energies within 21% of measurement; compounds' are untested."}, "notes": ["The surface stress is rough: in our test on one face of a metal, it went from 0.8 to 1.9 N/m with the mesh and the thickness.", "The cut breaks 44.6 Cu–Cu (2.40 to 2.83 Å) and 19.8 Zr–Cu (2.83 to 2.96 Å) bonds per nm², for the two new faces together.", "The slab's two sides differ, so its energy and stress are their means, and any pair of numbers is in the order of the terminations.", "The slab is bare and stoichiometric. A learned potential (PET-OMat) chose its cut and starting positions, from which r²SCAN relaxed it, with its middle held. A reconstruction may have been missed, and no other thickness was tried."], "values": {"mean_surface_energy_J_per_m2": 1.75, "work_function_eV": [4.66, 4.9], "mean_tensile_surface_stress_averaged_over_directions_N_per_m": 1.3, "outer_atoms_move_out_from_slab_middle_A": [{"Cu": -0.39}, {"Cu": -0.01}]}, "structure": {"cell": {"a": 6.824}, "sites": [["Zr", "4a", 0, 0, 0], ["Cu", "4c", 0.25, 0.25, 0.25], ["Cu", "16e", 0.6241, 0.6241, 0.6241]], "relaxed_in": "r²SCAN", "starting_structure": "a calculated one from the Materials Project", "slab": {"atoms": 24, "thickness_A": 15.8, "surface_cell": {"a": 4.83, "b": 4.83, "gamma": 120.0}}}, "ground_state": {"method": "r²SCAN", "program": "dft", "energy_above_hull_meV_per_atom": 1, "magnetic_order": "none"}, "notes_on_the_results": {"notes": ["Another cut of this face gives 1.81 J/m², as the mean of its two sides."]}, "run_times": {"this_property": ["The learned potential PET-OMat, first guess at the structure, which DFT may not use (6 atoms): 7 s on 4 vCPUs (Intel Xeon).", "The learned potential PET-OMat, screening and relaxations of candidate slabs, 3 runs (at most 112 atoms): from 47 s (1 face) to 3.1 min (7 faces) on 16 vCPUs, summing to 4.7 min.", "r²SCAN relaxation in a fixed cell, 6 runs (cell with vacuum): from 32 s (30 atoms, 64 k-points, 4 steps) to 1.9 min (30 atoms, 48 k-points, 4 steps) on 16 vCPUs, summing to 7.2 min.", "r²SCAN single point, 8 runs: from 24 s (12 atoms, 1,216 k-points) to 3.9 min (60 atoms, 64 k-points, cell with vacuum) on 16 vCPUs, summing to 16 min.", "r²SCAN single point, 3 runs (6 atoms): from 2.8 min (2,736 k-points) to 4.7 min (2,592 k-points) on 4 vCPUs (Intel Xeon), summing to 11 min.", "Together these used 8.3 vCPU-hours.", "These runs were for 6 cuts of its faces together."]}}